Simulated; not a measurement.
{"formula": "Li4FeH6", "space_group": "Im-3m", "property": "electric field gradients and quadrupole couplings", "method": {"name": "r²SCAN", "program": "dft", "known_error": "In our tests on 74 crystals, 83 quadrupole couplings of various elements lay typically 10% from the measured ones, and within 25% four times in five, though small ones can be far off."}, "notes": ["The gradients are for atoms at rest. Vzz is the tensor's principal value of largest size. A coupling is the size of eQVzz/h, for the isotope's tabulated quadrupole moment Q (Stone, IAEA, INDC(NDS)-0833, 2021).", "Our tests had no ²H.", "The remaining notes are on the crystal's structure and ground state.", "The gap in r²SCAN is typically 20 to 30% too narrow, by our tests."], "caution": "The crystal's structure or ground state is in some doubt; see the notes after the results.", "structure": {"cell": {"a": 5.732}, "sites": [["Li", "8c", 0.25, 0.25, 0.25], ["Fe", "2a", 0, 0, 0], ["H", "12e", 0.2787, 0, 0]], "relaxed_in": "r²SCAN", "starting_structure": "a calculated one, made by putting other elements into a structure from the Materials Project or the Crystallography Open Database and relaxing it with the learned potential PET-OMat"}, "values": {"sites": {"Li": {"Vzz_1e21_V_per_m2": -0.37, "asymmetry": 0.0, "Vzz_axis": "along ⟨111⟩", "isotope": "7Li", "quadrupole_coupling_size_MHz": 0.356, "highest_NQR_line_MHz": 0.178}, "Fe": {"Vzz_1e21_V_per_m2": 0.0}, "H": {"Vzz_1e21_V_per_m2": 0.78, "asymmetry": 0.0, "isotope": "2H", "quadrupole_coupling_size_MHz": 0.054, "highest_NQR_line_MHz": 0.04}}}, "ground_state": {"method": "r²SCAN", "program": "dft", "energy_above_hull_meV_per_atom": 11, "magnetic_order": "none"}, "notes_on_the_results": {"notes": ["Among the atoms of Li, Vzz lies along 4 different directions.", "The remaining notes are on the crystal's structure and ground state.", "The crystal lies 11 meV per atom above another structure of this formula, one built by analogy with a form of Li₄RuH₆, in space group R-3c."]}, "run_times": {"this_property": ["r²SCAN single point with electric field gradients (11 atoms, 8×8×8 k-mesh): 5 s on 4 vCPUs (Intel Xeon)."]}}